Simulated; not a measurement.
{"formula": "Ca8PdCu2", "space_group": "Cm", "property": "plasma frequency and Fermi velocity", "method": {"name": "r²SCAN", "program": "The DFT code and BoltzTraP2 26.3.1", "known_error": "In our tests on 28 metals, its plasma frequencies missed the measured ones by 13% in the median and were mostly too high, most of all in the magnets Fe and FeSn, at 1.7 and 2.6 times the measured."}, "notes": ["BoltzTraP2 interpolated the bands from 1256 irreducible k-points. The sums over the Fermi surface are at 300 K, without spin–orbit coupling. The plasma frequency is Drude's, unscreened. All electrons are taken to have one mean free path λ, which isn't calculated. Correlations that make electrons heavier are left out."], "structure": {"cell": {"a": 8.713, "b": 13.173, "c": 6.535, "beta": 110.48}, "sites": [["Ca", "2a", 0, 0, 0], ["Ca", "2a", 0.2926, 0, 0.6224], ["Ca", "4b", 0.1359, 0.2985, 0.7892], ["Ca", "4b", 0.3542, 0.3699, 0.394], ["Ca", "4b", 0.4322, 0.1338, 0.1822], ["Pd", "2a", 0.6409, 0, 0.0136], ["Cu", "4b", 0.1588, 0.1865, 0.3363]], "relaxed_in": "r²SCAN", "starting_structure": "a calculated one from the Alexandria database"}, "values": {"plasma_frequency_eV": 2.59, "rms_fermi_velocity_1e5_m_per_s": 3.38, "resistivity_times_mean_free_path_1e-16_ohm_m2": 26.7, "lowest_plasma_frequency_eV": 2.27, "highest_plasma_frequency_eV": 2.81, "resistivity_times_mean_free_path_along_best_axis_1e-16_ohm_m2": 24.2, "resistivity_times_mean_free_path_along_worst_axis_1e-16_ohm_m2": 32.3}, "ground_state": {"method": "r²SCAN", "program": "dft", "energy_above_hull_meV_per_atom": 97, "magnetic_order": "none"}, "notes_on_the_results": {"notes": ["The plasma frequency is 2.81 eV along b, 2.65 at 2° from a and 2.27 at 2° from the normal to the ab plane, with a root mean square of 2.59. On their own k-mesh, these sums have 0.72 states per eV and atom at the Fermi level.", "The resistivity times λ is 24.2 × 10⁻¹⁶ Ω m² along b, 24.9 along a and 32.3 normal to the ab plane, with a harmonic mean of 26.7."]}, "run_times": {"this_property": ["r²SCAN single point with band energies, 7 runs (11 atoms, 150 k-points): from 19 s (bands at 172 k-points) to 93 s (bands at 1,256 k-points) on 16 vCPUs (AMD EPYC), summing to 5.0 min.", "BoltzTraP2, band interpolation and Boltzmann transport, 4 runs (11 atoms, 7 bands): from 3 s (69 irreducible k-points) to 7 s (1,256 irreducible k-points) on 4 vCPUs (Intel Xeon), summing to 19 s.", "Together these used 81 vCPU-minutes."]}}